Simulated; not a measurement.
{"property": "capture of carriers at a defect's level", "host": "monoclinic HfO₂", "formula": "HfO2", "space_group": "P2_1/c", "defect": "Ti on a site of Hf next to a vacancy of O", "symbol": "Ti_Hf–v_O", "level": "(-1/-2)", "lies_on": "site 1 of O's 2 kinds (4 Hf at a mean 2.20 Å in the crystal)", "series": ["Capture at the levels of Ti_Hf–v_O in monoclinic HfO₂", "Capture at the (-1/-2) level of Ti_Hf in monoclinic HfO₂, alone and with a neighbouring defect", "Capture at the (-1/-2) level of v_O in monoclinic HfO₂, alone and with a neighbouring defect"], "method": "Every value is calculated by DFT, and not measured, in our plane-wave PAW DFT code. Each is under its method's name: the screened hybrid HSE06; DD-r²SCAN, which is r²SCAN with a share of 1/ε∞ = 0.22 of unscreened exact exchange; the middle-range hybrid HISS; or plain r²SCAN, whose gap is too narrow. The cell has 144 sites, on r²SCAN's lattice, with one mean-value k-point and smooth cutoffs centred on 510 eV (HSE06 and HISS) and 540 eV (DD-r²SCAN and r²SCAN). Each charge's start came from a search of many sites, shapes and spins in r²SCAN and HSE06, on an earlier build. HSE06 relaxed those starts. To find two states that a downhill path joins, one charge's structure is then given the other charge and relaxed. Each method relaxed both states at those spins, and followed each along the line through the minima, with closed shells kept unpolarised. Lower electronic states were searched for at both minima's structures, and not at the other points. The points take a looser SCF tolerance than the default, which moved a test's energy by under 0.2 meV. Where the carrier leaves its orbital on the defect, the difference of the two curves is extended as a straight line. Levels have Kumagai and Oba's correction (Phys. Rev. B 89, 195205), and count from that method's own band edges. The ions beyond the cell are added, as a second vibration that a point charge displaces, to the relaxation energies, Huang–Rhys factors, light, barriers and cross-sections. Cross-sections follow Alkauskas, Yan and Van de Walle (Phys. Rev. B 90, 075202), on each method's anharmonic curves. All take HSE06's electron–phonon coupling with the bands within 26 meV of the edge, uncorrected for the cell's charge, and a point charge's Sommerfeld factor at HSE06's harmonic mean mass. That analysis is by our own code. There is no spin–orbit coupling, dispersion term, vibrational entropy or narrowing of the gap by vibrations.", "lab_check": {"result": "This kind missed most of the marks that were set before it was compared with measurements. Only its levels passed. The figures are HSE06's, mostly for Si, Ge and GaN, and no gate oxide or silicon nitride was checked.", "levels": "Passed in HSE06 and DD-r²SCAN, and missed in the other two. 55 of 57 were found, and missed by 0.13 eV on average (10% of the gap), and by up to 0.67. DD-r²SCAN's missed by 0.13, HISS's by 0.18 and r²SCAN's by 0.28. Differences within a host missed by 0.14 eV, which is 90% of their mean size, though those over 0.2 eV had the right sign in 93% of pairs. The only three in oxides (Ga₂O₃ and ZnO) were all about 0.4 eV too shallow (34 to 71% of their depth). HSE06's gaps of GaN and AlN are 8% too narrow, and the other hybrids' 5 to 16% too wide. Oxides' gaps may be further off.", "relaxation_energies": "Missed. 20 were too large by 0.17 eV on average (53% of the measured mean), as an offset and not a factor, and the other hybrids' were larger still. In GaN about 0.07 eV of that comes from how the measured ones are defined. Changes within a host were good to 28%, and those over 0.1 eV had the right sign in 96% of pairs. Ten phonon energies were 37% too low, largely as they leave out the ions beyond the cell.", "light": "Missed. All 16 energies were too low, by 0.45 eV on average (17%; DD-r²SCAN's missed by 12% and HISS's by 11%) and by up to 1.3 in ZnO, though changes over 0.2 eV within a host all had the right sign. Ten widths in GaN were within 11% on average, but their order was unreliable.", "cross_sections": "Missed badly. 30 of 44 got a value. The 16 that release under three times their relaxation energy were off by a median factor of 10, and by up to 10⁵. The other 14 were off by a median factor of about 6,000, and by up to 10¹⁰ or more, nearly all too low, as were all 7 at attractive centres.", "barriers": "Missed. The cross-sections' own had a value for only 11, which missed by 0.02 eV on average, or as much as their size. Of the 16 classical barriers on the curves, 8 were under 0.1 eV, and the rest were 0.12 to 2.3 eV. So a high barrier or a small cross-section here doesn't show that the real capture is slow."}, "known_error": "A random sample, of 69 levels of 25 defects, was repeated in HSE06 in a cell about twice as large, at one k-point. In gaps over 2 eV the levels moved by 0.3% of the gap on average, the relaxation energies by 1.5% of their mean and the barriers by 5% of theirs. In narrower gaps those were 1.3%, 7% and 27%, the last mostly in a few cases. Cross-sections typically moved under twofold, but at worst by over 10⁵ (in Ge). By the later, fuller set of those repeats, about one in nine distances between the minima, and one in seven Huang–Rhys factors, moved by 10% or more. Searching 26 crossings in all coordinates changed their barriers by about 20% of their mean, and lowered 5 by over 0.1 eV. In a small cell, VASP's HSE06 repeated 172 sums of the two relaxation energies to 0.3% of their mean in the wider gaps, and to 0.5% in the narrower. In one more it ended in another electronic state, and was 55% higher. A barrier that rests on an extended curve is rough. Searching 61 defects again, with three times the random moves, found a lower state at 7 of their 183 stable charges (4%).", "definitions": "Q is the mass-weighted distance along the straight line from the higher charge's minimum (x = 0) to the lower's (x = 1). A charge's relaxation energy is its energy at the other's structure above its own minimum. Its phonon energy is from the cell's curvature along Q about that minimum, and its Huang–Rhys factor counts the phonons in its relaxation. A barrier on the curves is the least classical energy at which the two states meet, with the carrier at its band's edge. Tunnelling or a crossing off the line can make a real activation energy far lower, and a repulsive centre's field adds to it. Marcus's is (released − λ)²/4λ, for the mean relaxation energy λ, where the two are within twofold. A capture is inverted if it releases more than the final charge's relaxation energy. Light's energies are vertical ones, between the level and that band's edge. They're given where they lie in the gap and both charges keep the carrier on the defect, and don't show that it glows. A width is at half height, for a Gaussian. It takes one vibration along the line for all those in the cell, and so is narrower than they would give wherever soft and stiff ones both take part. A cross-section is for direct capture by many phonons alone, into one final structure, and is the coefficient over √(3kT/m), with the density-of-states mass. It leaves out capture through excited or hydrogen-like states, other vibrations, Auger capture and light, so a real one can be far larger. The carrier is taken to be in its band, though many oxides trap holes by themselves. A host's atom between the sites, with an empty site beside it, has sometimes just swung aside by about 1 Å, with its bonds whole. A small v is a vacancy.", "notes_with_values_in_HSE06_unless_they_name_another_method": ["In this host HSE06 traps a hole with no defect, about 0.11 eV from its band's edge. So a defect binds one only by as much as its level is deeper than that."], "band_gap_eV": {"HSE06": 5.72, "DD-r²SCAN": 6.58, "HISS": 6.58, "r²SCAN": 4.59}, "level_above_valence_band_eV": {"HSE06": 5.2, "DD-r²SCAN": 5.57, "HISS": 5.78, "r²SCAN": 4.33}, "distance_between_the_minima_u½Å": {"HSE06": 1.66, "DD-r²SCAN": 1.65, "HISS": 1.62, "r²SCAN": 1.54}, "longest_move_of_an_atom_Å": {"HSE06": 0.15, "DD-r²SCAN": 0.15, "HISS": 0.14, "r²SCAN": 0.13}, "part_of_each_relaxation_energy_from_ions_beyond_the_cell_eV": 0.28, "states": [{"charge": -1, "net_spin_μB": 1, "structure_in_HSE06": "One Ti lies on a 7-fold site of Hf, with 6 O at 2.03 to 2.25 Å. A 4-fold site of O is empty, 2.16 Å from the Ti.", "relaxation_energy_eV": {"HSE06": 0.83, "DD-r²SCAN": 0.86, "HISS": 0.9, "r²SCAN": 0.7}, "phonon_energy_meV": {"HSE06": 41, "DD-r²SCAN": 43, "HISS": 46, "r²SCAN": 39}, "Huang_Rhys_factor": {"HSE06": 17.0, "DD-r²SCAN": 17.0, "HISS": 17.0, "r²SCAN": 14.0}}, {"charge": -2, "net_spin_μB": 2, "structure_in_HSE06": "One Ti lies on a 7-fold site of Hf, with 6 O at 2.12 to 2.29 Å. A 4-fold site of O is empty, 2.02 Å from the Ti.", "relaxation_is_a_rough_one_from_an_extended_curve_in": "r²SCAN", "relaxation_energy_eV": {"HSE06": 0.78, "DD-r²SCAN": 0.83, "HISS": 0.9, "r²SCAN": 0.62}, "phonon_energy_meV": {"HSE06": 39, "DD-r²SCAN": 41, "HISS": 44, "r²SCAN": 36}, "Huang_Rhys_factor": {"HSE06": 16.0, "DD-r²SCAN": 17.0, "HISS": 18.0, "r²SCAN": 13.0}}], "electron_capture": {"reaction": "Ti_Hf–v_O(-1) + e⁻ → Ti_Hf–v_O(-2)", "centre": "repulsive", "energy_released_eV": {"HSE06": 0.52, "DD-r²SCAN": 1.01, "HISS": 0.8, "r²SCAN": 0.26}, "barrier_rests_on_an_extended_curve_in": "DD-r²SCAN", "barrier_on_the_curves_eV": {"HSE06": 0.02, "DD-r²SCAN": 0.01, "HISS": 0.0, "r²SCAN": 0.06}, "Marcus's_barrier_eV": {"HSE06": 0.02, "DD-r²SCAN": 0.01, "HISS": 0.0, "r²SCAN": 0.06}, "emitted_light_eV": {"DD-r²SCAN": 0.18}, "absorbed_light_that_frees_the_carrier_eV": {"HSE06": 1.35, "DD-r²SCAN": 1.87, "HISS": 1.7, "r²SCAN": 0.96}, "direct_multiphonon_cross_section_at_300_K_cm²": {"HSE06": 2.1e-17, "DD-r²SCAN": 4e-17, "HISS": 3.7e-17, "r²SCAN": 5.8e-18}, "its_range_among_the_hybrids_in_decades": 0.3, "in_HSE06": {"coupling_eV_per_u½Å": 0.026, "coupling_taken_at": "Ti_Hf–v_O(-2)", "Sommerfeld_factor_at_300_K": 0.009, "coefficient_at_300_K_cm³_per_s": 2e-10, "cross_section_cm²": {"150 K": 5.4e-18, "450 K": 3.8e-17}, "its_activation_energy_near_300_K_eV": 0.04}}, "hole_capture": {"reaction": "Ti_Hf–v_O(-2) + h⁺ → Ti_Hf–v_O(-1)", "centre": "attractive", "energy_released_eV": {"HSE06": 5.2, "DD-r²SCAN": 5.57, "HISS": 5.78, "r²SCAN": 4.33}, "barrier_rests_on_an_extended_curve_in": "HSE06, DD-r²SCAN and HISS", "barrier_on_the_curves_eV": {"HSE06": "over 2.5", "DD-r²SCAN": "over 2.5", "HISS": "over 2.5", "r²SCAN": "over 2.5"}, "Marcus's_barrier_eV": {"HSE06": "over 2.5", "DD-r²SCAN": "over 2.5", "HISS": "over 2.5", "r²SCAN": "over 2.5"}, "emitted_light_eV": {"HSE06": 4.37, "DD-r²SCAN": 4.71, "HISS": 4.88, "r²SCAN": 3.62}, "its_width_at_0_K_eV": {"HSE06": 0.5, "DD-r²SCAN": 0.51, "HISS": 0.53, "r²SCAN": 0.48}, "absorbed_light_that_frees_the_carrier_eV": {"DD-r²SCAN": 6.4}, "doubts_on_the_cross_section": "In HSE06 the capture releases over three times its relaxation energy, where one vibration gives far too little, and other routes usually take over. An attractive centre often captures much faster through its hydrogen-like states.", "direct_multiphonon_cross_section_at_300_K_cm²": {"HSE06": "under 1e-24", "DD-r²SCAN": "under 1e-24", "HISS": "under 1e-24", "r²SCAN": "under 1e-24"}, "in_HSE06": {"coupling_eV_per_u½Å": 0.014, "coupling_taken_at": "Ti_Hf–v_O(-1)", "Sommerfeld_factor_at_300_K": 30.0}}, "agreement_between_methods": {"the_level_lies": {"in the gap's upper half": "HSE06, DD-r²SCAN, HISS and r²SCAN"}, "the_lower_barrier_on_the_curves_is": {"the electron's": "HSE06, DD-r²SCAN, HISS and r²SCAN"}, "the_electron's_capture_is": {"not inverted": "HSE06, HISS and r²SCAN", "inverted": "DD-r²SCAN"}, "the_hole's_capture_is": {"inverted": "HSE06, DD-r²SCAN, HISS and r²SCAN"}, "range_of_λ_among_the_hybrids_as_percent_of_its_mean": 11}, "atoms_in_HSE06": {"orbital_that_takes_the_carrier": "By Löwdin's projections at x = 0.5 and one k-point, which can make like atoms differ, it has 82% on Ti1 (mostly d), and 1% on the half of the atoms that is furthest from the defect.", "bonds_and_near_distances_that_change_most_Å_from_-1_to_-2": ["Hf2–Ti1 3.548 → 3.403", "Hf1–Ti1 3.387 → 3.244", "O3–Ti1 2.113 → 2.253", "Hf3–Ti1 4.032 → 3.897", "O2–Ti1 2.030 → 2.162", "O4–Ti1 2.170 → 2.290", "O1–Ti1 2.029 → 2.118", "O6–Hf4 2.223 → 2.155", "O4–Hf5 2.190 → 2.140"], "shortest_distances_between_a_vacancy's_neighbours_Å": ["Hf–Ti 3.39 → 3.24 (3.44 in the perfect crystal)", "Hf–Hf 3.36 → 3.34 (3.41 in the perfect crystal)", "Hf–Hf 3.43 → 3.41 (3.44 in the perfect crystal)", "Hf–Hf 3.43 → 3.41 (3.46 in the perfect crystal)", "Hf–Ti 3.55 → 3.40 (3.56 in the perfect crystal)", "Hf–Ti 4.03 → 3.90 (4.02 in the perfect crystal)"], "columns": "atom | place at x = 0, in Å from the defect's middle | move to x = 1, in Å | moments at x = 0 and 1, in μB | Bader charges likewise", "nearest_atoms": ["Ti1 | 0.33 -0.74 0.72 | -0.08 0.09 -0.09 | 0.92 1.55 | 1.93 1.58", "O1 | 2.00 0.38 0.98 | 0.07 -0.01 0.00 | 0.01 0.02 | -1.35 -1.35", "O2 | 1.47 -2.25 -0.02 | 0.04 -0.01 -0.04 | 0.01 0.03 | -1.35 -1.35", "Hf1 | -1.86 1.81 0.26 | 0.00 -0.01 -0.01 | -0.01 0.05 | 2.08 2.03", "O3 | 1.06 -1.40 2.59 | -0.01 -0.01 0.01 | 0.01 0.01 | -1.34 -1.35", "O4 | -1.26 -1.86 1.68 | -0.09 -0.02 0.04 | 0.01 0.02 | -1.40 -1.41", "O5 | -0.75 0.83 1.86 | -0.05 0.04 0.04 | 0.01 0.03 | -1.42 -1.42", "Hf2 | -1.46 -0.31 -2.32 | 0.01 0.00 0.02 | -0.01 0.04 | 2.53 2.46", "Hf3 | 0.75 2.28 -1.92 | -0.01 -0.02 0.01 | -0.01 0.02 | 2.58 2.54", "O6 | -0.82 -1.75 -0.94 | -0.06 -0.07 -0.04 | 0.01 0.04 | -1.42 -1.44", "O7 | -2.63 1.18 -1.61 | -0.02 -0.01 -0.01 | 0.00 0.00 | -1.39 -1.39", "O8 | 0.10 0.80 -3.28 | 0.01 0.00 -0.01 | 0.00 0.00 | -1.43 -1.43", "O9 | -0.81 3.39 -0.94 | 0.00 0.01 0.00 | 0.00 0.00 | -1.42 -1.43", "Hf4 | -1.88 -3.29 0.27 | 0.01 0.01 0.01 | 0.00 0.02 | 2.77 2.76", "Hf5 | -2.30 -0.31 2.84 | 0.00 0.00 0.00 | 0.01 0.02 | 2.77 2.77"]}, "curves_in_HSE06": {"columns": "x | Q in u½Å | the cell's energy in eV above its own minimum, of Ti_Hf–v_O(-1) | of Ti_Hf–v_O(-2). Brackets mark a point that the curve leaves out, as one charge's electrons are changing their state there or before it, and a dash one that wasn't obtained.", "points": ["-2.05 | -3.41 | 2.607 | –", "-1.53 | -2.54 | 1.410 | –", "-1.02 | -1.69 | 0.609 | –", "-0.50 | -0.83 | 0.145 | (0.936)", "0.00 | 0.00 | 0.000 | 0.501", "0.25 | 0.42 | 0.035 | 0.284", "0.50 | 0.83 | 0.138 | 0.127", "0.75 | 1.25 | 0.307 | 0.032", "1.00 | 1.66 | 0.542 | 0.000", "1.53 | 2.53 | 1.240 | 0.140", "2.09 | 3.47 | (2.283) | 0.598", "2.67 | 4.44 | – | 1.398", "3.28 | 5.45 | – | 2.599"]}, "host_crystal": {"primitive_cell_Å": ["5.1136 0.0000 -0.0068", "0.0000 5.1816 0.0000", "-0.8647 0.0000 5.2237"], "supercell_matrix": [[-1, 2, -1], [1, 2, 1], [2, -1, -1]], "nearest_image_Å": 12.4, "means_over_directions_in_r²SCAN": {"optical_permittivity": 4.55, "static_permittivity": 17.6, "mean_longitudinal_optical_phonon_meV": 83}, "masses_of_one_band_and_valley_in_HSE06": {"electron": {"density_of_states": 1.6, "harmonic_mean": 1.3}, "hole": {"density_of_states": 3.1, "harmonic_mean": 2.7}}}, "run_times": ["HSE06 relaxation and search for lower electronic states in our DFT code, 3 runs (143 atoms): 54 to 67 s each on one H100.", "HSE06 in our DFT code: both charges' relaxations, the points of both curves, and the searches for lower electronic states (143 atoms): 364 s on one H100.", "HSE06 relaxation of the perfect supercell, and band edges in the primitive cell, in our DFT code (144 atoms): 19 s on one H200.", "HSE06 electron–phonon couplings with the band edges in our DFT code (143 atoms): 245 s on one H100.", "DD-r²SCAN in our DFT code: both charges' relaxations, the points of both curves, and the searches for lower electronic states (143 atoms): 453 s on one H100.", "DD-r²SCAN relaxation of the perfect supercell, and band edges in the primitive cell, in our DFT code (144 atoms): 17 s on one H200.", "HISS in our DFT code: both charges' relaxations, the points of both curves, and the searches for lower electronic states (143 atoms): 481 s on one H100.", "HISS relaxation of the perfect supercell, and band edges in the primitive cell, in our DFT code (144 atoms): 49 s on one H200.", "r²SCAN in our DFT code: both charges' relaxations, the points of both curves, and the searches for lower electronic states (143 atoms): 1,715 s on 32 vCPUs (AMD EPYC 9755).", "r²SCAN relaxation of the perfect supercell, and band edges in the primitive cell, in our DFT code (144 atoms): 20 s on 32 vCPUs (AMD EPYC)."]}